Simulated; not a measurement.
{"formula": "Sr3Cu4Ga4", "space_group": "I-43m", "property": "plasma frequency and Fermi velocity", "method": {"name": "r²SCAN", "program": "The DFT code and BoltzTraP2 26.3.1", "known_error": "In our tests on 28 metals, its plasma frequencies missed the measured ones by 13% in the median and were mostly too high, most of all in the magnets Fe and FeSn, at 1.7 and 2.6 times the measured."}, "notes": ["BoltzTraP2 interpolated the bands from 104 irreducible k-points. The sums over the Fermi surface are at 300 K, without spin–orbit coupling. The plasma frequency is Drude's, unscreened. All electrons are taken to have one mean free path λ, which isn't calculated. Correlations that make electrons heavier are left out."], "values": {"plasma_frequency_eV": 3.86, "rms_fermi_velocity_1e5_m_per_s": 4.79, "resistivity_times_mean_free_path_1e-16_ohm_m2": 16.4}, "structure": {"cell": {"a": 7.686}, "sites": [["Sr", "6b", 0, 0.5, 0.5], ["Cu", "8c", 0.1219, 0.1219, 0.1219], ["Ga", "8c", 0.3025, 0.3025, 0.3025]], "relaxed_in": "r²SCAN", "starting_structure": "a calculated one from the Alexandria database"}, "ground_state": {"method": "r²SCAN", "program": "dft", "energy_above_hull_meV_per_atom": 69, "magnetic_order": "none"}, "notes_on_the_results": {"notes": ["On their own k-mesh, these sums have 0.52 states per eV and atom at the Fermi level."]}, "run_times": {"this_property": ["r²SCAN single point with band energies, 2 runs (11 atoms, 6×6×6 k-mesh): 25 s (bands at 20 k-points) and 37 s (bands at 47 k-points) on 4 vCPUs (Intel Xeon).", "r²SCAN single point with band energies, 3 runs (11 atoms, 6×6×6 k-mesh): from 19 s (bands at 104 k-points) to 80 s (bands at 320 k-points) on 16 vCPUs (Intel Xeon), summing to 2.5 min.", "BoltzTraP2, band interpolation and Boltzmann transport, 3 runs (11 atoms, 5 bands): from 3 s (20 irreducible k-points) to 3 s (104 irreducible k-points) on 4 vCPUs (AMD EPYC), summing to 9 s.", "Together these used 44 vCPU-minutes."]}}